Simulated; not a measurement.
{"formula": "W2SeS3", "space_group": "P-6m2", "property": "Seebeck coefficient against doping and temperature", "of": {"carriers": "electrons"}, "method": {"name": "Boltzmann equation at a constant relaxation time, on HSE06's bands with spin–orbit coupling, as our own script fitted them to its levels and r²SCAN's", "program": "The DFT code and BoltzTraP2 26.3.1", "known_error": "In our tests on 16 doped crystals with gaps under 1 eV in r²SCAN, it missed 66 measured coefficients by 20 μV/K in the median, and nine in ten by under 70. Our checks add no k-points between the lines that a note describes, so a value can occasionally be off by several times what they show, above all where many bands cross near an edge, as in a supercell."}, "notes": ["Each mass is that of one parabolic band with as many electrons and the same conductivity or Seebeck coefficient.", "While one sign of carrier conducts, the coefficient depends on how the relaxation time changes with energy, and not on its length. The second set of values has scattering in proportion to the density of states, which in doped crystals missed measurements by more, nearly always falling short, and sometimes had the wrong sign.", "The highest power factor is sought among the dopings of 10¹⁷ to 10²¹ per cm³ that give the coefficient the carriers' own sign, and leave the Fermi level within 0.5 eV of the gap.", "Doping only moves the Fermi level in the static crystal's bands, which is crude at 10²¹ per cm³. Phonon drag and polarons are left out, and whether the crystal can be so doped or so heated isn't calculated.", "The remaining notes are on the crystal's structure and ground state.", "With spin–orbit coupling a gap in r²SCAN+rVV10 is usually too narrow, so it needn't be nearer the real one than the gap without."], "caution": "Some of these results are doubtful; see the notes after them.", "values": {"net_doping_per_cm3": [1e+18, 1e+19, 1e+20, 1e+21], "seebeck_coefficient_microvolt_per_K": {"300 K": [-536, -339, -148, -50], "600 K": [-625, -428, -236, -93], "900 K": [-677, -488, -294, -128]}, "seebeck_coefficient_with_scattering_by_density_of_states_microvolt_per_K": {"300 K": [-514, -316, -120, -17], "600 K": [-573, -375, -178, -35], "900 K": [-578, -420, -225, -62]}, "seebeck_coefficient_by_axis_microvolt_per_K": {"a": {"300 K": [-536, -338, -147, -49], "600 K": [-622, -424, -232, -92], "900 K": [-674, -485, -291, -126]}, "c": {"300 K": [null, null, null, null], "600 K": [null, null, null, null], "900 K": [null, null, null, null]}}, "conductivity_over_relaxation_time_1e18_per_ohm_m_s": {"300 K": [0.068, 0.68, 6.6, 50], "600 K": [0.061, 0.61, 5.9, 47], "900 K": [0.054, 0.53, 5.2, 43]}, "conductivity_over_relaxation_time_by_axis_1e18_per_ohm_m_s": {"a": {"300 K": [0.1, 1.0, 9.8, 70], "600 K": [0.09, 0.89, 8.6, 66], "900 K": [0.078, 0.77, 7.5, 61]}, "c": {"300 K": [null, null, null, null], "600 K": [null, null, null, null], "900 K": [null, null, null, null]}}, "undoped_seebeck_coefficient_microvolt_per_K": {"600 K": -298, "900 K": -231}, "undoped_seebeck_coefficient_with_scattering_by_density_of_states_microvolt_per_K": {"600 K": 508, "900 K": 367}, "undoped_seebeck_coefficient_by_axis_microvolt_per_K": {"a": {"600 K": -286, "900 K": -220}, "c": {"600 K": null, "900 K": null}}, "undoped_conductivity_over_relaxation_time_1e18_per_ohm_m_s": {"600 K": 0.00013, "900 K": 0.0078}, "undoped_conductivity_over_relaxation_time_by_axis_1e18_per_ohm_m_s": {"a": {"600 K": 0.00019, "900 K": 0.011}, "c": {"600 K": null, "900 K": null}}, "undoped_carriers_of_each_sign_per_cm3": {"600 K": 1200000000000000.0, "900 K": 8.7e+16}, "fermi_level_above_the_conduction_band_bottom_eV": {"300 K": [-0.1, -0.04, 0.04, 0.21], "600 K": [-0.26, -0.14, -0.01, 0.2], "900 K": [-0.44, -0.26, -0.07, 0.17]}, "conductivity_mass_in_electron_masses": {"300 K": [0.41, 0.41, 0.43, 0.57], "600 K": [0.46, 0.46, 0.48, 0.6], "900 K": [0.53, 0.53, 0.54, 0.65]}, "seebeck_mass_in_electron_masses": {"300 K": [1.4, 1.4, 1.3, 1.7], "600 K": [1.4, 1.4, 1.4, 1.7], "900 K": [1.5, 1.5, 1.5, 1.6]}, "highest_power_factor_over_relaxation_time_1e10_W_per_m_K2_s": {"300 K": 15, "600 K": 43, "900 K": 72}, "doping_at_that_power_factor_per_cm3": {"300 K": 9e+19, "600 K": 6e+20, "900 K": 7e+20}, "seebeck_coefficient_at_that_power_factor_microvolt_per_K": {"300 K": -157, "600 K": -120, "900 K": -147}, "gap_of_these_bands_eV": 1.14}, "structure": {"cell": {"a": 3.2, "c": 25.322}, "sites": [["W", "1a", 0, 0, 0], ["W", "1b", 0, 0, 0.5], ["W", "2h", "1/3", "2/3", 0.2457], ["Se", "2h", "1/3", "2/3", 0.4328], ["S", "2g", 0, 0, 0.1844], ["S", "2g", 0, 0, 0.307], ["S", "2h", "1/3", "2/3", 0.0613]], "relaxed_in": "r²SCAN+rVV10", "starting_structure": "a calculated one from the Alexandria database"}, "ground_state": {"method": "r²SCAN+rVV10", "program": "dft", "energy_above_hull_meV_per_atom": 10, "magnetic_order": "none"}, "notes_on_the_results": {"notes": ["The bands are r²SCAN's, corrected by a fit to HSE06's own levels at 35 k-points. Near the edges the fit misses a point that is left out of it by about 2 meV, on average.", "The bands have a gap of 1.14 eV, against a gap of 0.88 eV in r²SCAN with spin–orbit coupling.", "The sums count the calculated bands' states within 1.2 eV of the band edges, with BoltzTraP2's limit on the Fermi function's argument (fd._FD_XMAX) set to 60. For the second set, our script finds the mean squared velocity at each energy in bins of 0.005 meV, on up to eight randomly shifted k-meshes.", "BoltzTraP2 interpolated the bands from 211 k-points that symmetry leaves distinct, and misses further points near the edges by about 3 meV. The crystal's lattice planes lie up to 25.3 Å apart, so each k-point near a band edge was put on a line of 16 across the zone, at right angles to those planes. As a check, the sums were repeated with lines of half as many, and with a Fourier series that is smoother from one line to the next, each time with other random shifts. That changes the given tables of Seebeck coefficients and conductivities by 3% or less, with a coefficient's size taken as at least 86 μV/K and at most 500. Any that it changes by over 5%, or doesn't give, is null, as is an axis's coefficient wherever its conductivity is. So is any mass or power factor that rests on one, or itself changes by over 10%, or whose best doping isn't settled. The values along an axis are null wherever it conducts under 2% as well as the best, since the fit's errors of a few meV can exceed the bands' own dispersion along it.", "At 900 K and light doping, the undoped crystal's own electrons and holes shrink the second set's values. Those values then hang on the gap.", "The undoped values hang on the gap, and the coefficient above all on the assumption that electrons and holes have the same relaxation time. At 600 and 900 K the two sets disagree even in its sign, so the bands alone don't settle it. At 600 and 900 K they hold only for a perfect crystal, since a real one's defects can outnumber so few carriers. At 300 K so few carriers cross the gap that they aren't given.", "The values without an axis are for grains of all orientations side by side. It can conduct under 5% as well along c as it does at best, so the coefficient there is of little use, and a few carriers of the other sign can set it.", "The remaining notes are on the crystal's structure and ground state.", "The crystal's relaxation began in space group P3m1 with 12 atoms in the primitive cell, and ended within 0.03 Å of the higher symmetry of space group P-6m2.", "At its size, the gap in r²SCAN+rVV10 is typically 20 to 40% too narrow, by our tests, and can be under half the real one."]}, "run_times": {"this_property": ["r²SCAN single point, 2 runs (12 atoms): 8 s (49 k-points) and 22 s (288 k-points) on 4 vCPUs (AMD EPYC).", "r²SCAN single point with band energies, 2 runs (12 atoms, 49 k-points): 9 s (bands at 6 k-points) and 18 s (bands at 53 k-points) on 4 vCPUs (AMD EPYC).", "r²SCAN+SOC single point with band energies, 5 runs (12 atoms, 49 k-points): from 13 s (bands at 7 k-points) to 75 s (bands at 77 k-points) on 16 vCPUs, summing to 3.7 min.", "r²SCAN+SOC single point with band energies, 2 runs (12 atoms, 49 k-points): 28 s (bands at 5 k-points) and 29 s (bands at 4 k-points) on 4 vCPUs (AMD EPYC).", "Gaussian-process model of a hybrid's correction to the bands, 3 runs: 1 to 2 s each on 4 vCPUs (AMD EPYC), summing to 5 s.", "HSE06+SOC single point with band energies, 2 runs (12 atoms, 25 k-points, light settings): 3.5 min (bands at 12 k-points) and 5.5 min (bands at 18 k-points) on 16 vCPUs (AMD EPYC).", "BoltzTraP2, band interpolation and Boltzmann transport, 3 runs (12 atoms, 22 bands): from 40 s (119 irreducible k-points) to 2.0 min (211 irreducible k-points) on 4 vCPUs (AMD EPYC), summing to 4.2 min.", "Together these used 3.8 vCPU-hours."]}}